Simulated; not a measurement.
{"formula": "Cs2CeCl6", "space_group": "P-3m1", "property": "lattice thermal conductivity", "of": {"temperature_K": 600}, "method": {"name": "the phonons' Boltzmann equation with three-phonon, four-phonon and isotope scattering, and wave-like tunnelling between branches, on forces from r²SCAN+rVV10", "program": "The DFT code, phono3py 4.13 and FourPhonon 1.3, with our own scripts for the force constants", "known_error": "In our tests near 300 K, some in PBEsol, crystals that were too anharmonic for this method or had imaginary modes came out at 0.3 to 4 times the measured value."}, "notes": ["The crystal is taken as perfectly ordered, and any mixing of its elements on one kind of site, as in a solid solution, would usually lower the conductivity, and greatly if their masses differ widely.", "Wavevectors q are in the reciprocal axes of the conventional cell.", "The remaining notes are on the crystal's structure and ground state.", "The gap of a halide in r²SCAN+rVV10 is typically 25 to 35% too narrow, by our tests."], "caution": "Some of these results are doubtful; see the notes after them.", "structure": {"cell": {"a": 7.43, "c": 5.969}, "sites": [["Cs", "2d", "1/3", "2/3", 0.2633], ["Ce", "1a", 0, 0, 0], ["Cl", "6i", 0.1696, 0.8304, 0.757]], "relaxed_in": "r²SCAN+rVV10", "starting_structure": "a calculated one from the Materials Project"}, "values": {"conductivity_W_per_m_K": null}, "ground_state": {"method": "r²SCAN+rVV10", "program": "dft", "energy_above_hull_meV_per_atom": 0, "magnetic_order": "none"}, "notes_on_the_results": {"notes": ["The conductivity isn't settled, since in displacements as large as thermal motion's at 600 K the cubic forces are 35.6% of the harmonic ones, and we trust force constants of the lattice at rest only up to 30%. The fitted force constants give no imaginary phonon.", "Its phonons' widths are on average 18.0% of their frequencies, counting none as over 100%, where we trust this perturbation theory only up to 8%. Without four-phonon scattering, whose calculated rates are unsure once they are so high, the mean width would be 9.1%. The solution itself came to 0.31 W/(m K), as a mean over directions. That and the figures below may be far off, and count as no values. In our tests, crystals that were too anharmonic mostly came out at 0.4 to 0.9 times their measured conductivities, but CuI at 4 times. The force constants were fitted to the forces in 100 randomly displaced supercells, with Born charges found by perturbation theory with r²SCAN.", "By direction, the solution came to 0.33 W/(m K) in the plane of a and b, and 0.27 along c.", "The heat capacity is 1.29 MJ/(m³ K). In displacements as large as classical thermal motion's, the cubic forces are 36% of the harmonic ones. The strongest bonds set that figure, which says little of a loosely held atom. Over all the modes, most of which carry little heat, the phonons' widths are on average 18.0% of their frequencies, and would be 9.1% without four-phonon scattering. Four-phonon collisions make 31% of the scattering of those that carry the heat.", "Half of the heat is carried by phonons below 31 cm⁻¹, and nine tenths below 241, in a spectrum that reaches 304 and whose widest gap runs from 131 to 228. Half is carried by free paths of over 2.5 nm, in modes that hold 1.5% of the heat capacity. Half is carried by phonons that are faster than 1.5 km/s, and half by those that live longer than 1.6 ps. These medians follow whichever modes still carry the heat, so more scattering can raise them.", "By frequency, in steps of 50 cm⁻¹ from zero, the shares of the heat are 74, 12, 3, 0, 3 and 8%. By branch, counted from the lowest at each wavevector, the first 6 carry 21, 24, 27, 1, 1 and 1%, and the other 21 together 25%.", "These are the 8 modes with the largest shares of the heat on this mesh of 1,053 wavevectors, each with its number of equivalent wavevectors, its frequency, speed and lifetime, and their joint share: branch 3 at q = (1/9, 0, 0), ×6, 17 cm⁻¹, 2.9 km/s, 6.9 ps, 5.7%; branch 2 at q = (1/9, 0, 0), ×6, 9 cm⁻¹, 1.6 km/s, 12 ps, 2.9%; branch 3 at q = (0, 1/9, 1/13), ×6, 20 cm⁻¹, 2.8 km/s, 4.5 ps, 2.7%; branch 3 at q = (1/9, 0, 1/13), ×6, 20 cm⁻¹, 2.8 km/s, 3.5 ps, 2.1%; branch 1 at q = (1/9, 0, 0), ×6, 9 cm⁻¹, 1.5 km/s, 8.7 ps, 1.9%; branch 3 at q = (0, 0, 1/13), ×2, 12 cm⁻¹, 2.8 km/s, 9.1 ps, 1.8%; branch 3 at q = (1/9, 1/9, 1/13), ×12, 31 cm⁻¹, 2.6 km/s, 2.0 ps, 1.7%; branch 1 at q = (1/9, 0, 1/13), ×6, 11 cm⁻¹, 1.6 km/s, 8.1 ps, 1.5%. The modes nearest Γ also stand for the longer waves that the mesh misses, so their shares, and those of the lowest frequencies, depend on the mesh. The four-phonon rates are sampled at random, so the lifetime and share of a mode that is scattered mostly that way can be far off.", "It would be 33% higher without four-phonon scattering, the same with one isotope of each element, and the same by relaxation times. Tunnelling between modes gives 46% of it, or 0.14 W/(m K), which is left out of the shares of the heat above. Our own correction for the longest sound waves, which phono3py's mesh samples poorly, gives 6% of the conductivity. In grains of 100 nm, whose walls scatter every phonon, it is 0.30 W/(m K), or 97% as much. That includes 0.14 W/(m K) of tunnelling, which was calculated again with the walls' scattering added to the modes' widths. Of the heat in those grains, tunnelling aside, half is carried below 32 cm⁻¹ and nine tenths below 244, and the lowest three branches carry 70%. With tunnelling, the conductivity within such a grain is 0.32 W/(m K) along a, 0.32 along b and 0.26 along c. Tunnelling isn't calculated again for the mean values without four-phonon scattering and with one isotope of each element, but is held at 0.14 W/(m K).", "By the fitted force constants, the lowest optical mode at Γ is 45 cm⁻¹, moving the atoms mostly perpendicular to c, with 100% of its kinetic energy on Cl; and the lowest mode of the waves that double the cell, at A, is 32 cm⁻¹, moving the atoms mostly perpendicular to c, with 45% of its kinetic energy on Cs, 34% on Cl and 21% on Ce. Under 40 cm⁻¹ the fit can be off by tens of cm⁻¹, and can hide a weak instability. A mode can be low because its atoms are heavy, so these shares needn't show which atom is held most loosely.", "At 600 K its phonons are strongly damped. Heat then also shifts their frequencies, which is left out, and can change the value by a third or more.", "A separate calculation of its harmonic spectrum, by frozen waves, found no imaginary mode at its own wavevectors."]}, "run_times": {"this_property": ["Drawing of randomly displaced supercells: 1 s on 4 vCPUs (AMD EPYC).", "r²SCAN+rVV10 single point, 104 runs: from 6 s (27 atoms, 12 k-points) to 22 s (45 atoms, 12 k-points) on 16 vCPUs (AMD EPYC), summing to 20 min.", "r²SCAN DFPT permittivity and Born charges with their ground state (9 atoms, 80 k-points, 96-point k-mesh for the field's response in a reduced basis, 10×10×10 k-mesh for the sum of the electric susceptibility): 2.0 min on 16 vCPUs (AMD EPYC).", "phono3py and FourPhonon, phonon Boltzmann transport with three-phonon scattering and randomly sampled four-phonon processes, after a fit of force constants to given forces (9 atoms, 1,053 three-phonon q-points): 2.7 min on 16 vCPUs (AMD EPYC).", "Together these used 6.7 vCPU-hours."]}}